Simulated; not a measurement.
{"formula": "Pd4AgAu", "space_group": "P2/c", "property": "plasma frequency and Fermi velocity", "method": {"name": "r²SCAN", "program": "The DFT code and BoltzTraP2 26.3.1", "known_error": "In our tests on 28 metals, its plasma frequencies missed the measured ones by 13% in the median and were mostly too high, most of all in the magnets Fe and FeSn, at 1.7 and 2.6 times the measured."}, "notes": ["BoltzTraP2 interpolated the bands from 6132 irreducible k-points. The sums over the Fermi surface are at 300 K, without spin–orbit coupling. The plasma frequency is Drude's, unscreened. All electrons are taken to have one mean free path λ, which isn't calculated. Correlations that make electrons heavier are left out.", "These are the figures of the magnetic order that is given, and can change much with that order."], "caution": "The crystal's structure or ground state is in some doubt; see the notes after the results.", "structure": {"cell": {"a": 7.266, "b": 4.872, "c": 5.405, "beta": 98.61}, "sites": [["Pd", "4g", 0.1656, 0.0838, 0.414], ["Pd", "4g", 0.3332, 0.4133, 0.087], ["Ag", "2e", 0, 0.5861, 0.25], ["Au", "2f", 0.5, 0.9093, 0.25]], "relaxed_in": "r²SCAN", "starting_structure": "a calculated one from the Alexandria database"}, "values": {"plasma_frequency_eV": 3.88, "rms_fermi_velocity_1e5_m_per_s": 2.68, "resistivity_times_mean_free_path_1e-16_ohm_m2": 11.9, "lowest_plasma_frequency_eV": 3.63, "highest_plasma_frequency_eV": 4.16, "resistivity_times_mean_free_path_along_best_axis_1e-16_ohm_m2": 10.3, "resistivity_times_mean_free_path_along_worst_axis_1e-16_ohm_m2": 13.9, "spin_polarisation_of_current_percent": 27}, "ground_state": {"method": "r²SCAN", "program": "dft", "energy_above_hull_meV_per_atom": 43, "magnetic_order": "ferromagnetic", "kind_of_order_is_decided_in_this_method": false}, "notes_on_the_results": {"notes": ["The plasma frequency is 4.16 eV along [101], 3.83 along b and 3.63 at 16° from [10−1], with a root mean square of 3.88.", "The resistivity times λ is 10.3 × 10⁻¹⁶ Ω m² at 4° from [101], 12.1 at 13° from [10−1] and 13.9 along b, with a harmonic mean of 11.9.", "The mean plasma frequency is 3.09 eV for the majority spin and 2.34 eV for the minority spin, which add in squares. In these sums the two spins have 0.25 and 1.01 states per eV and atom, with root-mean-square velocities of 4.76 and 1.81 × 10⁵ m/s. With one relaxation time, the current's spin polarisation is 27%, in favour of the majority spin.", "The remaining notes are on the crystal's structure and ground state.", "The magnetic order is undecided, since the lowest states are too close to rank with confidence. DFT often gives a metal weak moments that the real one lacks, so this one's may not be real.", "The moments vanish in a run with spin–orbit coupling, so the magnetic order that is given may exist only without it."]}, "run_times": {"this_property": ["r²SCAN single point with band energies, 34 runs (12 atoms, 450 k-points, spin-polarised): from 32 s (bands at 340 k-points) to 2.7 min (bands at 320 k-points) on 16 vCPUs, summing to 48 min.", "BoltzTraP2, band interpolation and Boltzmann transport, 4 runs (12 atoms, 26 bands): from 15 s (124 irreducible k-points) to 56 s (2,270 irreducible k-points) on 4 vCPUs (AMD EPYC), summing to 1.9 min.", "BoltzTraP2, band interpolation and Boltzmann transport (12 atoms, 27 bands, 6,132 irreducible k-points): 2.0 min on 32 vCPUs (Intel Xeon).", "Together these used 14 vCPU-hours."]}}